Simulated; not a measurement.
{"formula": "Au2B2SeS3", "space_group": "C2", "property": "piezoelectric response", "method": {"name": "r²SCAN, from the Berry phases and stresses of strained cells, the Born charges and the vibrations at Γ, at 0 K", "program": "dft", "known_error": "In our tests of r²SCAN on three crystals like wurtzite, d₃₃ was 2 to 20% from the measured one, and a soft crystal's coefficients, or those whose electrons' and atoms' parts largely cancel, can be much further off."}, "notes": ["The values leave out spin–orbit coupling.", "The remaining notes are on the crystal's structure and ground state.", "The gap in r²SCAN is typically 20 to 30% too narrow, by our tests.", "With spin–orbit coupling a gap in r²SCAN is usually too narrow, so it needn't be nearer the real one than the gap without."], "caution": "The crystal's structure or ground state is in some doubt; see the notes after the results.", "values": {"largest_longitudinal_e_C_per_m2": null, "largest_longitudinal_d_pC_per_N": null, "largest_shear_d_pC_per_N": null, "size_of_hydrostatic_d_pC_per_N": null, "largest_longitudinal_g_mV_m_per_N": null, "largest_thickness_coupling_k2_percent": null, "largest_shear_thickness_coupling_k2_percent": null, "largest_clamped_film_e31f_C_per_m2": null, "largest_harvesting_figure_GPa": null, "e_C_per_m2": null, "d_pC_per_N": null}, "structure": {"cell": {"a": 10.581, "b": 5.369, "c": 5.576, "beta": 122.32}, "sites": [["Au", "4c", 0.1214, 0, 0.8038], ["B", "4c", 0.1324, 0.5211, 0.3888], ["Se", "2a", 0, 0.7155, 0], ["S", "2b", 0, 0.3689, 0.5], ["S", "4c", 0.2295, 0.2528, 0.3184]], "relaxed_in": "r²SCAN", "starting_structure": "a guess, made by putting other elements into a known structure and scaling its cell"}, "ground_state": {"method": "r²SCAN", "program": "dft", "energy_above_hull_meV_per_atom": 252, "magnetic_order": "none"}, "notes_on_the_results": {"notes": ["No reliable coefficients were found. A vibration at Γ is imaginary, at 24i cm⁻¹, so in r²SCAN the crystal would distort, unless zero-point motion or heat holds it. The response to a strain is given only at a minimum. That vibration's kinetic energy is 73% Au, 13% Se and 11% S. Moving the atoms along the vibration at 24i cm⁻¹ would lower the space group to P1.", "The remaining notes are on the crystal's structure and ground state.", "The crystal's relaxation moved far from the starting structure.", "Started from a learned potential's guess instead, DFT relaxes the crystal into another form, with space group C2 and 16.65 Å³ per atom, which is 5 meV per atom lower, and which the energy above the hull doesn't count."]}, "run_times": {"this_property": ["r²SCAN DFPT Γ-point phonons, permittivity and Born charges with their ground state (8 atoms, 120 k-points, 294-point k-mesh for the density and further k-points of its own for the field's response): 76 s on 16 vCPUs (Intel Xeon).", "r²SCAN DFPT Γ-point phonons with their ground state (8 atoms, 432 k-points): 73 s on 16 vCPUs (Intel Xeon).", "Together these used 40 vCPU-minutes."]}}